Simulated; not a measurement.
{"formula": "Sn6AsSe3S2", "space_group": "C2/m", "property": "Mössbauer parameters", "of": {"nucleus": "119Sn"}, "method": {"name": "r²SCAN+rVV10", "program": "dft", "known_error": "In our tests its isomer shifts missed 27 measured ones by 0.12 mm/s on average, and its splittings were typically a quarter off, and too large for tin(II)."}, "notes": ["The parameters are for atoms at rest. Velocities are for the γ ray of 23.87 keV. The splitting has the sign of eQVzz, for the excited level's tabulated quadrupole moment Q of −132 mb (Stone, IAEA, INDC(NDS)-0833, 2021). A site's number counts its element's sites in the structure's order.", "The isomer shift is against CaSnO₃ or SnO₂, from the density at the nucleus by a straight line that is fitted to the measured shifts of 27 sites. How well it ranks similar crystals hasn't been tested.", "Spin–orbit coupling is left out, which can move the gradients at and beside Sn. In our tests it moved some heavy elements' by next to nothing, and Bi's in Bi₂Se₃ by over half."], "structure": {"cell": {"a": 7.167, "b": 12.455, "c": 7.185, "beta": 109.31}, "sites": [["Sn", "4i", 0.248, 0, 0.7562], ["Sn", "8j", 0.2443, 0.1651, 0.2374], ["As", "2a", 0, 0, 0], ["Se", "2d", 0, 0.5, 0.5], ["Se", "4h", 0, 0.1614, 0.5], ["S", "4g", 0, 0.3303, 0]], "relaxed_in": "r²SCAN+rVV10", "starting_structure": "a calculated one from the Alexandria database"}, "values": {"sites": {"Sn1": {"isomer_shift_mm_per_s": 3.39, "quadrupole_splitting_mm_per_s": 0.66, "Vzz_1e21_V_per_m2": -7.99, "asymmetry": 0.08, "Vzz_axis": "along its bonds to As and Se"}, "Sn2": {"isomer_shift_mm_per_s": 3.51, "quadrupole_splitting_mm_per_s": 0.67, "Vzz_1e21_V_per_m2": -8.03, "asymmetry": 0.07, "Vzz_axis": "along its bonds to As and Se"}}, "mean_isomer_shift_mm_per_s": 3.47}, "ground_state": {"method": "r²SCAN+rVV10", "program": "dft", "energy_above_hull_meV_per_atom": 69, "magnetic_order": "none"}, "notes_on_the_results": {"notes": ["By Löwdin's projections, Sn1's valence shell holds 1.80 s and 1.82 p electrons, of which the p orbital along the axis of Vzz holds 0.66 electrons, and the two across it 0.58 each on average; Sn2's valence shell holds 1.83 s and 1.79 p electrons, of which the p orbital along the axis of Vzz holds 0.65 electrons, and the two across it 0.57 each on average. These counts move charge from anions to cations, so they compare only between sites with like neighbours, and to about 0.03 electron. In our tests an imbalance of under 0.2 electron followed the gradient poorly. In a few test crystals an s electron was worth about +3.6 mm/s of shift, and a p electron −0.4."]}, "run_times": {"this_property": ["r²SCAN+rVV10 single point with electric field gradients, 2 runs (12 atoms): 18 s (288 k-points) and 26 s (600 k-points) on 16 vCPUs (AMD EPYC).", "r²SCAN+rVV10 single point (12 atoms, 288 k-points): 25 s on 16 vCPUs (AMD EPYC).", "Together these used 18 vCPU-minutes."]}}